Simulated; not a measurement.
{"formula": "AuGaTe2", "space_group": "I-42d", "property": "band gap", "method": {"name": "HSE06, without phonons or spin–orbit coupling, but for the values that name the coupling", "program": "dft", "known_error": "In our tests on 27 semiconductors to which it gave under 1 eV, HSE06 missed the measured gap by 0.2 eV on average."}, "notes": ["The change that spin–orbit coupling makes to the gap is from HSE06 made self-consistent with it.", "The gap with the coupling is the one to compare with measurement.", "In our tests on 16 gaps under 4 eV, HSE06 with the coupling was 0.2 eV narrower than measured on average, and it can be 1 eV narrower in an ionic crystal."], "caution": "Some of these results are doubtful; see the notes after them.", "values": {"band_gap_eV": 0.28, "gap_type": "direct", "valence_top_at": "Γ", "conduction_bottom_at": "Γ", "least_direct_gap_eV": 0.28, "band_gap_with_spin_orbit_eV": 0.07, "least_direct_gap_with_spin_orbit_eV": 0.07}, "structure": {"cell": {"a": 6.229, "c": 12.198}, "sites": [["Au", "4a", 0, 0, 0], ["Ga", "4b", 0, 0, 0.5], ["Te", "8d", 0.2599, 0.25, 0.125]], "relaxed_in": "r²SCAN+rVV10", "starting_structure": "a calculated one from the Open Quantum Materials Database"}, "ground_state": {"method": "r²SCAN+rVV10", "program": "dft", "energy_above_hull_meV_per_atom": 36, "band_gap_eV": 0.0, "band_gap_with_spin_orbit_eV": 0.0, "magnetic_order": "none"}, "notes_on_the_results": {"notes": ["In so narrow a gap the coupling may have inverted the bands, which this calculation doesn't check.", "The remaining notes are on the crystal's structure and ground state.", "Another structure of this formula, one built by analogy with a form of AuAlTe₂, in space group Ibam, lies 33 meV per atom below the crystal.", "The ground state's bands, in r²SCAN+rVV10, touch or overlap only slightly, and that functional can close a real gap."]}, "run_times": {"this_property": ["HSE06 single point with band energies, 4 runs (8 atoms, 75 k-points): from 28 s (bands at 1 k-point) to 82 s (bands at 3 k-points) on 16 vCPUs (Intel Xeon), summing to 3.3 min.", "HSE06+SOC single point with band energies, 6 runs (8 atoms, 75 k-points): from 2.8 min (bands at 1 k-point) to 5.4 min (bands at 15 k-points) on 32 vCPUs (Intel Xeon), summing to 26 min.", "Together these used 15 vCPU-hours."]}}